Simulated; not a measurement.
{"formula": "K2PaF7", "space_group": "C2/c", "property": "band gap under pressure", "method": {"name": "r²SCAN, from cells of slightly less and more volume with the shape and atoms relaxed, at 0 K", "program": "dft", "known_error": "In our tests of r²SCAN on nine mostly stiff crystals without moments, the gap's dE/d ln V was on average 1.0 eV from the measured one and its dE/dP 7 meV per GPa, though a soft crystal's error per GPa can be many times that."}, "notes": ["The slopes leave out spin–orbit coupling, which can change them.", "The remaining notes are on the crystal's structure and ground state.", "Few compounds of Pa have been made, so a missing competing phase is likelier than usual.", "Where empty 5f levels set the gap, that in r²SCAN can be far narrower than a hybrid functional's, and we haven't tested it against measurement.", "With spin–orbit coupling a gap in r²SCAN is usually too narrow, so it needn't be nearer the real one than the gap without."], "caution": "Some of these results are doubtful; see the notes after them.", "structure": {"cell": {"a": 13.697, "b": 6.71, "c": 8.14, "beta": 125.32}, "sites": [["K", "8f", 0.1758, 0.008, 0.2479], ["Pa", "4e", 0, 0.5243, 0.25], ["F", "4e", 0, 0.8516, 0.25], ["F", "8f", 0.0766, 0.3647, 0.068], ["F", "8f", 0.1142, 0.2768, 0.4342], ["F", "8f", 0.1783, 0.3828, 0.8539]], "relaxed_in": "r²SCAN", "starting_structure": "a measured one from the Crystallography Open Database"}, "values": {"gap_slope_with_pressure_meV_per_GPa": 1.3, "gap_slope_with_log_volume_eV": -0.05, "least_direct_gap_slope_with_log_volume_eV": -0.07, "hydrostatic_bulk_modulus_GPa": 38.2}, "ground_state": {"method": "r²SCAN", "program": "dft", "energy_above_hull_meV_per_atom": 0, "band_gap_eV": 4.63, "band_gap_with_spin_orbit_eV": 4.31, "magnetic_order": "none"}, "notes_on_the_results": {"notes": ["With 2% less and more volume (steps of 0.02 in ln V), and the shape and atoms relaxed, the pressure changes by +0.83 and −0.70 GPa, which is a bulk modulus of 38.2 GPa. Each 1% of volume changes a by 0.24%, b by 0.40% and c by 0.20%, and the angles too.", "The r²SCAN gap changes by +4 meV when squeezed and by +2 meV when stretched, so dE/d ln V is −0.05 eV and dE/dP is 1.3 meV per GPa. The two sides differ, so that slope is rough.", "The least direct gap changes by +4 meV when squeezed and by +2 meV when stretched, so its dE/d ln V is −0.07 eV and its dE/dP is 1.8 meV per GPa. The two sides differ, so that slope is rough.", "A slope of under 1 eV in the volume is within the method's error, so even its sign is unsure."]}, "run_times": {"this_property": ["r²SCAN relaxation in a fixed cell, 7 runs (20 atoms, 135 k-points): from 16 s (3 steps) to 27 s (5 steps) on 16 vCPUs (AMD EPYC), summing to 2.4 min.", "r²SCAN single point with band energies, 3 runs (20 atoms, 36 k-points, bands at 53 k-points): 9 s each on 16 vCPUs (AMD EPYC), summing to 27 s.", "Together these used 45 vCPU-minutes."]}}